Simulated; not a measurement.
{"series": "Core levels of the products of the adsorption of chlorinating gases on bare RuAl(110)", "what_changes": "the gas", "about": "These values are gathered from the members' own records, and the series may have further members that aren't given here. A pair of members is compared in the methods that have both. The methods disagree on it if two put it in opposite orders, each by more than any stated margin, and it's otherwise too close to tell if one is within that margin. Signs are counted likewise. A percentage is null where the mean size is within the margin. Agreement between methods doesn't show that they're right.", "quantities": [{"quantity": "Cl 2p3/2 binding energy from the Fermi level, in eV", "methods_and_checks": ["Plane-wave PAW DFT in VASP 6.6.1, as the difference of total energies with and without a core hole, corrected on a surface for the hole's periodic images. Each functional takes the same structure, which r²SCAN+rVV10 in our DFT code relaxed, mostly from a learned potential's proposal. Each element's binding energies are tied to one measured line, so the functionals' agreement on their size shows little, and it's their changes between members that test them. The runs have a frozen core, and on our test molecules r²SCAN's 2p shifts of Al, Si, P and S were on average 6 to 7% larger than all-electron PySCF's, by up to 0.6 eV, and some metals' were off by as large a share or more. A small shift whose initial- and final-state parts nearly cancel can be off by a larger one. A member with unlike atoms of an element gives the sort that its note names. Unless the quantity names an element, that atom can be of another element from one member to the next, as the one that binds comes first. Outside metals each face has its own zero, its vacuum level, so a change of binding energy between faces includes that of their potentials, and spectra wouldn't show it as it stands. Members can differ in their site and coverage, and their own records have the known errors."], "members": [{"member": "HCl", "note": "2p3/2 of Cl, bonded to Al and 2 Ru of the surface; its sort is unchecked against measurements", "r²SCAN": 198.79, "RPBE": 198.84, "PBEsol": 198.9}, {"member": "Cl2", "note": "2p3/2 of Cl, bonded to Al and 2 Ru of the surface; its sort is unchecked against measurements", "r²SCAN": 198.94, "RPBE": 198.98, "PBEsol": 199.03}, {"member": "BCl3", "note": "2p3/2 of Cl, bonded to Al and 2 Ru of the surface; its sort is unchecked against measurements", "r²SCAN": 198.86, "RPBE": 198.91, "PBEsol": 198.98}, {"member": "SOCl2", "note": "2p3/2 of Cl, bonded to Al and 2 Ru of the surface; its sort is unchecked against measurements", "r²SCAN": 198.96, "RPBE": 199.0, "PBEsol": 199.06}], "agreement": {"margin": 0.1, "all methods": {"on_each_member's_sign": {"agree": 4, "disagree": 0}, "on_each_pair's_order": {"agree": 2, "disagree": 0, "too_close_to_tell": 4}}, "RPBE against r²SCAN": {"on_each_member's_sign": {"agree": 4, "disagree": 0}, "on_each_pair's_order": {"agree": 2, "disagree": 0, "too_close_to_tell": 4}, "mean_difference": 0.045, "mean_absolute_difference_as_percent_of_the_mean_size": 0.0, "mean_absolute_difference_in_changes_between_members_as_percent_of_their_mean_size": null}, "PBEsol against r²SCAN": {"on_each_member's_sign": {"agree": 4, "disagree": 0}, "on_each_pair's_order": {"agree": 2, "disagree": 0, "too_close_to_tell": 4}, "mean_difference": 0.105, "mean_absolute_difference_as_percent_of_the_mean_size": 0.1, "mean_absolute_difference_in_changes_between_members_as_percent_of_their_mean_size": null}}}, {"quantity": "shift of the named atom's line from the free molecule's, in eV", "methods_and_checks": ["Plane-wave PAW DFT in VASP 6.6.1, as the difference of total energies with and without a core hole, corrected on a surface for the hole's periodic images. Each functional takes the same structure, which r²SCAN+rVV10 in our DFT code relaxed, mostly from a learned potential's proposal. Each element's binding energies are tied to one measured line, so the functionals' agreement on their size shows little, and it's their changes between members that test them. The runs have a frozen core, and on our test molecules r²SCAN's 2p shifts of Al, Si, P and S were on average 6 to 7% larger than all-electron PySCF's, by up to 0.6 eV, and some metals' were off by as large a share or more. A small shift whose initial- and final-state parts nearly cancel can be off by a larger one. A member with unlike atoms of an element gives the sort that its note names. Unless the quantity names an element, that atom can be of another element from one member to the next, as the one that binds comes first. Outside metals each face has its own zero, its vacuum level, so a change of binding energy between faces includes that of their potentials, and spectra wouldn't show it as it stands. Members can differ in their site and coverage, and their own records have the known errors."], "members": [{"member": "HCl", "note": "2p3/2 of Cl, bonded to Al and 2 Ru of the surface; counted from free HCl's Cl bonded to H; its sort is unchecked against measurements", "r²SCAN": -3.85, "RPBE": -3.97, "PBEsol": -3.7}, {"member": "Cl2", "note": "2p3/2 of Cl, bonded to Al and 2 Ru of the surface; counted from free Cl2's Cl bonded to Cl; its sort is unchecked against measurements", "r²SCAN": -4.24, "RPBE": -4.28, "PBEsol": -4.08}, {"member": "BCl3", "note": "1s of B in BCl2, bonded to 2 Cl, and to 2 Ru of the surface; counted from free BCl3's B bonded to 3 Cl; its sort is unchecked against measurements", "r²SCAN": -4.66, "RPBE": -4.54, "PBEsol": -4.34}, {"member": "SOCl2", "note": "2p3/2 of Cl, bonded to Al and 2 Ru of the surface; counted from free SOCl2's Cl bonded to S; its sort is unchecked against measurements", "r²SCAN": -2.72, "RPBE": -2.74, "PBEsol": -2.57}], "agreement": {"margin": 0.1, "all methods": {"on_each_member's_sign": {"agree": 4, "disagree": 0}, "on_each_pair's_order": {"agree": 6, "disagree": 0}}, "RPBE against r²SCAN": {"on_each_member's_sign": {"agree": 4, "disagree": 0}, "on_each_pair's_order": {"agree": 6, "disagree": 0}, "mean_difference": -0.015, "mean_absolute_difference_as_percent_of_the_mean_size": 1.9, "mean_absolute_difference_in_changes_between_members_as_percent_of_their_mean_size": 11.9}, "PBEsol against r²SCAN": {"on_each_member's_sign": {"agree": 4, "disagree": 0}, "on_each_pair's_order": {"agree": 6, "disagree": 0}, "mean_difference": 0.195, "mean_absolute_difference_as_percent_of_the_mean_size": 5.0, "mean_absolute_difference_in_changes_between_members_as_percent_of_their_mean_size": 8.4}}}, {"quantity": "shift from the substrate's own line, of a surface atom that the species has changed, in eV", "methods_and_checks": ["Plane-wave PAW DFT in VASP 6.6.1, as the difference of total energies with and without a core hole, corrected on a surface for the hole's periodic images. Each functional takes the same structure, which r²SCAN+rVV10 in our DFT code relaxed, mostly from a learned potential's proposal. Each element's binding energies are tied to one measured line, so the functionals' agreement on their size shows little, and it's their changes between members that test them. The runs have a frozen core, and on our test molecules r²SCAN's 2p shifts of Al, Si, P and S were on average 6 to 7% larger than all-electron PySCF's, by up to 0.6 eV, and some metals' were off by as large a share or more. A small shift whose initial- and final-state parts nearly cancel can be off by a larger one. A member with unlike atoms of an element gives the sort that its note names. Unless the quantity names an element, that atom can be of another element from one member to the next, as the one that binds comes first. Outside metals each face has its own zero, its vacuum level, so a change of binding energy between faces includes that of their potentials, and spectra wouldn't show it as it stands. Members can differ in their site and coverage, and their own records have the known errors."], "members": [{"member": "HCl", "note": "3d5/2 of surface Ru bonded to 6 Al and 4 Ru, and to Cl of the species; its sort is unchecked against measurements", "r²SCAN": 0.0, "RPBE": -0.01, "PBEsol": 0.01}, {"member": "Cl2", "note": "3d5/2 of surface Ru bonded to 6 Al and 4 Ru, and to Cl of the species; its sort is unchecked against measurements", "r²SCAN": -0.01, "RPBE": -0.02, "PBEsol": 0.0}, {"member": "BCl3", "note": "3d5/2 of surface Ru bonded to 6 Al and 4 Ru, and to B and Cl of the species; its sort is unchecked against measurements", "r²SCAN": 0.26, "RPBE": 0.25, "PBEsol": 0.25}, {"member": "SOCl2", "note": "3d5/2 of surface Ru bonded to 6 Al and 4 Ru, and to O of the species; its sort is unchecked against measurements", "r²SCAN": 0.07, "RPBE": 0.04, "PBEsol": 0.06}], "agreement": {"margin": 0.1, "all methods": {"on_each_member's_sign": {"agree": 1, "disagree": 0, "too_close_to_tell": 3}, "on_each_pair's_order": {"agree": 3, "disagree": 0, "too_close_to_tell": 3}}, "RPBE against r²SCAN": {"on_each_member's_sign": {"agree": 1, "disagree": 0, "too_close_to_tell": 3}, "on_each_pair's_order": {"agree": 3, "disagree": 0, "too_close_to_tell": 3}, "mean_difference": -0.015, "mean_absolute_difference_as_percent_of_the_mean_size": null, "mean_absolute_difference_in_changes_between_members_as_percent_of_their_mean_size": 6.8}, "PBEsol against r²SCAN": {"on_each_member's_sign": {"agree": 1, "disagree": 0, "too_close_to_tell": 3}, "on_each_pair's_order": {"agree": 3, "disagree": 0, "too_close_to_tell": 3}, "mean_difference": 0.0, "mean_absolute_difference_as_percent_of_the_mean_size": null, "mean_absolute_difference_in_changes_between_members_as_percent_of_their_mean_size": 9.1}}}]}